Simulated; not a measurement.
{"material": "amorphous C₆₃Si₃₇ at 2.143 g/cm³", "nominal_atomic_percent": {"C": 63.0, "Si": 37.0}, "how_its_cells_were_made": "Learned potentials (NEPs) cooled 6 melts of about 100 atoms (starting temperature 3500 to 4100 K) at 7.7 to 31 K/ps, at the stated density. Of several coolings of each, the amorphous one of lowest energy was annealed by the learned potential PET-MAD. The amorphous ones were 6 from NEP89. VASP, in r²SCAN+rVV10 without spin, then relaxed each glass's atoms at 0 K. Springs hindered gas molecules from forming while it was hot. The density is an input. So fast a quench leaves far more dangling bonds than a real film has, and the composition may really crystallise or unmix.", "cell": "Number 4 of 6. One cell's values scatter about the glass's.", "atoms_in_the_cell": {"C": 63, "Si": 37}, "structure": {"method": "A learned potential's quench, last relaxed in r²SCAN+rVV10 by our DFT code.", "cubic_cell_side_angstrom": 11.164, "positions_angstrom": {"C": [[9.82, 8.09, 8.38], [10.63, 1.01, 4.39], [3.55, 2.59, 10.18], [2.72, 6.54, 6.28], [10.96, 3.95, 3.14], [3.23, 3.84, 4.7], [4.47, 10.42, 7.66], [0.49, 5.18, 0.64], [7.01, 0.21, 9.86], [10.13, 6.53, 5.68], [10.43, 0.24, 1.98], [0.51, 3.24, 2.12], [11.0, 5.89, 7.84], [4.72, 2.2, 9.56], [6.58, 3.73, 7.81], [1.8, 3.71, 7.63], [10.3, 9.4, 5.61], [1.07, 1.13, 4.0], [5.22, 6.85, 6.49], [9.89, 9.0, 10.69], [1.42, 7.12, 6.06], [3.71, 0.76, 5.14], [1.58, 0.63, 8.43], [10.09, 0.02, 3.29], [9.44, 7.82, 2.65], [6.38, 7.58, 6.1], [10.78, 2.64, 8.95], [7.45, 2.87, 8.47], [8.06, 5.04, 3.88], [10.94, 5.94, 1.66], [6.52, 7.49, 3.67], [3.29, 9.74, 10.43], [0.25, 6.48, 6.42], [3.86, 7.33, 6.37], [6.52, 5.53, 1.17], [6.93, 9.21, 0.93], [6.15, 8.13, 0.37], [6.75, 5.08, 7.29], [10.7, 5.3, 2.91], [3.44, 2.45, 2.3], [6.55, 4.29, 0.68], [5.14, 3.47, 7.68], [4.51, 2.18, 7.99], [7.86, 5.86, 7.09], [8.34, 3.74, 4.24], [6.66, 6.91, 0.97], [8.9, 0.58, 7.3], [10.56, 6.99, 8.79], [10.36, 7.71, 0.04], [0.94, 0.71, 6.93], [6.49, 8.27, 4.8], [7.65, 7.19, 6.56], [0.37, 5.55, 10.47], [5.46, 5.6, 7.02], [1.05, 3.9, 1.01], [5.94, 2.08, 3.5], [10.33, 7.24, 1.41], [10.04, 3.33, 6.4], [1.54, 1.14, 0.35], [10.83, 6.76, 10.18], [9.49, 9.12, 9.33], [4.5, 4.58, 7.22], [6.71, 3.01, 0.41]], "Si": [[9.54, 6.31, 3.9], [10.4, 0.07, 6.19], [4.32, 0.81, 1.8], [6.0, 10.05, 8.8], [0.71, 1.38, 2.11], [6.58, 2.04, 9.88], [7.47, 10.9, 0.46], [0.32, 1.11, 9.97], [7.07, 10.06, 4.49], [9.45, 9.51, 3.84], [6.5, 1.63, 1.67], [4.83, 0.8, 6.73], [1.13, 8.97, 5.6], [4.58, 3.64, 3.45], [9.58, 5.16, 6.81], [9.35, 8.03, 6.54], [10.04, 2.97, 4.52], [2.93, 10.51, 8.79], [2.92, 4.63, 6.34], [2.65, 2.25, 4.1], [5.09, 0.36, 3.88], [0.53, 4.49, 8.87], [9.86, 10.77, 0.29], [3.34, 8.97, 7.08], [7.24, 2.39, 4.67], [4.88, 8.59, 10.18], [1.95, 0.06, 5.29], [2.72, 8.03, 9.42], [7.33, 0.6, 6.16], [9.16, 2.4, 7.93], [8.3, 10.54, 8.68], [0.41, 2.58, 7.2], [2.72, 2.35, 8.52], [6.36, 5.57, 3.29], [2.81, 10.98, 0.45], [7.57, 8.02, 2.18], [2.57, 2.75, 0.63]]}}, "density": {"method": "It's an input.", "g_per_cm3": 2.14}, "pressure": {"method": "The static pressure at that density, in r²SCAN+rVV10 by our DFT code.", "known_error": "It was within 1.5 GPa of VASP's in 19 films. It depends on the quench, and isn't a prediction of a deposited film's stress.", "gpa": -5.8}, "thermal_conductivity": {"method": "Calculated by the harmonic theory of Allen and Feldman, in r²SCAN+rVV10 without spin, by our plane-wave PAW DFT code. That relaxed the cell's atoms again at its volume, to 0.003 eV/Å, and found its force constants by perturbation theory, at 500 eV and the k-point (¼, ¼, ¼). They were interpolated to 4×4×4 wavevectors. The long-ranged forces of the Born charges are left out in this cell, where the filled and empty levels at that k-point, which may be a defect's, lie within 0.5 eV, and the levels there are smeared by 0.05 eV. A mode's diffusivity sums its couplings to the others by the heat flux, and we gave that sum's delta function a Gaussian's standard deviation of 1.8 meV, which is four spacings of the lower half of the modes. The modes have Bose–Einstein statistics, and the structure is frozen at every temperature. Anharmonicity, the long free paths of sound waves, any electrons' heat and a film's interfaces are left out.", "known_error": "It failed its check, and can read far too low. For 17 films of silicon nitride, silicon and carbon at room temperature, it gave a median 0.7 of the measured value, and 0.4 to 1.0 for eight in ten. It told them apart no better than one constant does. Hydrogenated silicon came out at a third of the measured value, and a bulk diamond-like carbon at under a tenth. Three carbon films read 0.8 to 1.5 at room temperature, and 0.4 to 0.9 at 100 K.", "cautions": ["Some of these results are doubtful; see the notes after them."], "at_300_k_w_per_m_k": 0.964, "along_x_y_and_z_at_300_k_w_per_m_k": [0.916, 1.04, 0.933], "by_temperature_w_per_m_k": {"100 K": 0.407, "150 K": 0.631, "200 K": 0.787, "250 K": 0.892, "300 K": 0.964, "400 K": 1.05, "500 K": 1.1, "600 K": 1.13}, "notes_on_the_results": {"cautions": ["In this cell, halving or doubling the Gaussian changes the value at 100 K by 13%."]}}, "notes_on_the_results": {"remarks": ["The cells that count have small voids, as 2% of their volume lies over 2.5 Å from any atom."]}, "run_times": ["r²SCAN+rVV10 relaxation, perturbation theory and Allen–Feldman sums in our DFT code (100 atoms): 531 s on 16 vCPUs (AMD EPYC)."]}